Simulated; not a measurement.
{"title": "On LaCl₃(10-10), one La atom takes 2 CF₃COO in exchange for the surface's halide", "sort": "ligand exchange", "process": "A model of a step in thermal atomic layer etching. Materials and reagents are varied systematically, so this pair needn't be a known or workable etch.", "surface": "LaCl₃(10-10). The reacting atom is one of the top La atoms, chosen for its low coordination. It starts with 8 Cl as neighbours, of which no Cl is terminal.", "notation": "Each energy is that of its equation's right side less the left, so it's negative where energy is released. What isn't in square brackets is a gas.", "series": [{"series": "On chlorides, heavier halides and chlorinated surfaces, a metal atom takes 2 CF₃COO in exchange for the surface's halide", "what_changes": "the surface", "here": "LaCl₃(10-10)"}, {"series": "On LaCl₃(10-10), one La atom takes 2 of an anionic ligand in exchange for the surface's halide", "what_changes": "the ligand", "here": "CF₃COO"}, {"series": "On LaCl₃(10-10), one La atom takes one CF₃COO after another", "what_changes": "their number", "here": 2}], "method": {"slab": "The slab was cut from the crystal, at r²SCAN+rVV10's lattice, as a stoichiometric and nonpolar one whose ending the learned potential PET-MAD chose. Both its sides were relaxed in r²SCAN+rVV10 before its lowest atoms were held. For this record DFT relaxed all but the 24 held atoms of the slab's 96 (La₂₄Cl₇₂), in a periodic cell of 14.92 by 15.09 Å at 60° (1.96 nm²) that is 32.5 Å high.", "dft": "Plane-wave PAW DFT in our DFT code, with a cutoff of 570 eV (around which the plane waves fade out), the Γ point alone, Gaussian smearing of 0.02 eV and a dipole correction. Each gas is one molecule in a box, at the same cutoff. Structures were converged on r²SCAN+rVV10's own forces, to 0.03 eV/Å unless a doubt says otherwise, by our optimiser, in which a learned potential only chooses the next point. Each energy is then a single point with a search for lower electronic states, magnetic ones included. The values in HSE06-D3(BJ), rev-vdW-DF2, RPBE and ωB97M-V are such single points on r²SCAN+rVV10's structures, and not those methods' own minima or saddles. RPBE has no dispersion term, so can put a state that dispersion binds, as it does a large adsorbed molecule, far too high.", "search": "Each changed surface was searched with the potential PET-MAD-S 1.6, learned from r²SCAN without spin, with D3(BJ) added, in 144 to 480 relaxations from random starts, short hot dynamics, ligands placed anew and hops of anions. Only forms in which every ligand is whole and bonded to the reacting atom, and no other metal atom has moved by over 1.6 Å, were counted. Those counts include a deeper search, from new starts and with more moves of anions, for the surface with 2 CF₃COO on its La atom and 2 Cl fewer and the surface without its La atom and 3 Cl. The vacancy was also searched without the limit on moves, which gained 0.1 eV at most. Molecules' shapes and spins were searched with the learned potential OrbMol-v2. DFT relaxed the lowest one or few of each, and its own lowest is given. A lower form may exist.", "crystal": "The bulk crystal is LaCl₃ in the space group P6_3/m, relaxed in r²SCAN+rVV10, with a 4×4×5 mesh of k-points."}, "known_errors": ["This sort missed our check against the temperatures at which chlorosilanes and TiCl₄ begin to etch fluoride powders, which tests only an order. Over 17 cases, the energy of an atom's whole removal from one flat face in r²SCAN+rVV10 put 28 of 38 like pairs (74%) in the measured order, where the mark was 75% and chance gives 50%. Those cases rest on seven slabs, and no other ligand or sort of surface was tested.", "A search with twice the effort and another seed led DFT to a form of one of the changed surfaces over 0.1 eV lower in 11 of 46 repeated cases (by up to 1.33 eV). Those repeats were made without any deeper search. On halides, slabs with 1.5 to 2.1 times the atoms changed 12 cases' energies by 0.076 eV on average (2.1% of their mean size), and by at most 0.22. VASP, on the same structures and where it found the same total moments, changed 26 cases' energies by 0.035 eV on average (1.3% of their mean size), and by at most 0.18. A finer k-mesh changed 24 cases' energies by 0.007 eV on average (0.2% of their mean size), and by at most 0.08.", "With two or more ligands on the atom, one search alone can miss a far lower form. ", "Molecules and crystals passed our check of the changes between like cases, against measured or tabulated enthalpies, which include the vibrations that these energies lack. r²SCAN+rVV10's mean errors, with their shares of the enthalpies' mean size, were 0.17 eV (5%) for 19 sublimations of halides, 0.10 eV (9%) for 13 gaseous dimers and adducts, 0.31 eV (33%) for 9 gas reactions that each exchange two to four F for Cl (half of it from InF₃ alone) and 0.33 eV (35%) for 4 reactions that form gaseous acetylacetonates. In the first two groups its values mostly lie above the enthalpies. On r²SCAN+rVV10's structures the four shares were 4, 8, 50 and 52% in HSE06-D3(BJ); 11, 10, 39 and 46% in rev-vdW-DF2; 43, 42, 41 and 53% in RPBE; 4, 5, 35 and 24% in ωB97M-V.", "Energies are electronic ones, extrapolated to no smearing, with no zero-point, thermal or entropy terms and no spin–orbit coupling. They hold for this slab and coverage, and the slab's size wasn't varied for this case.", "These are differences between minima. No barrier was calculated, nor any decomposition of the ligands, and each gas is the one written molecule, though some would condense or form larger ones."], "values": [{"quantity": "energy to take up the last ligand from its acid", "definition": "[the surface with 1 CF₃COO on its La atom and 1 Cl fewer] + CF₃COOH → [the surface with 2 CF₃COO on its La atom and 2 Cl fewer] + HCl", "eV": {"r²SCAN+rVV10": -0.23, "HSE06-D3(BJ)": -0.02, "rev-vdW-DF2": -0.15, "RPBE": 0.33, "ωB97M-V": -0.25}, "agreement": "The 4 methods with dispersion agree on the sign, and span 0.23 eV, or 100% of r²SCAN+rVV10's value. RPBE, without dispersion, has the opposite sign to r²SCAN+rVV10."}, {"quantity": "energy for the atom to leave with its ligands", "definition": "[the surface with 2 CF₃COO on its La atom and 2 Cl fewer] → [the surface without its La atom and 3 Cl] + LaCl(CF₃COO)₂", "eV": {"r²SCAN+rVV10": 5.11, "HSE06-D3(BJ)": 5.11, "rev-vdW-DF2": 4.57, "RPBE": 1.82, "ωB97M-V": 5.57}, "agreement": "The 4 methods with dispersion agree on the sign, and span 1.00 eV, or 20% of r²SCAN+rVV10's value. RPBE, without dispersion, has the same sign as r²SCAN+rVV10."}, {"quantity": "energy for the atom to leave as its plain halide", "definition": "[the starting surface] → [the surface without its La atom and 3 Cl] + LaCl₃", "eV": {"r²SCAN+rVV10": 4.93, "HSE06-D3(BJ)": 5.1, "rev-vdW-DF2": 4.51, "RPBE": 2.21, "ωB97M-V": 5.44}, "agreement": "The 4 methods with dispersion agree on the sign, and span 0.93 eV, or 19% of r²SCAN+rVV10's value. RPBE, without dispersion, has the same sign as r²SCAN+rVV10."}, {"quantity": "energy of the whole removal from this site", "definition": "[the starting surface] + 2 CF₃COOH → [the surface without its La atom and 3 Cl] + LaCl(CF₃COO)₂ + 2 HCl", "eV": {"r²SCAN+rVV10": 4.5, "HSE06-D3(BJ)": 4.75, "rev-vdW-DF2": 4.06, "RPBE": 1.99, "ωB97M-V": 4.94}, "agreement": "The 4 methods with dispersion agree on the sign, and span 0.88 eV, or 20% of r²SCAN+rVV10's value. RPBE, without dispersion, has the same sign as r²SCAN+rVV10."}, {"quantity": "energy of the whole removal from the bulk crystal", "definition": "[one La atom's share of the bulk crystal] + 2 CF₃COOH → LaCl(CF₃COO)₂ + 2 HCl", "eV": {"r²SCAN+rVV10": 3.07, "HSE06-D3(BJ)": 3.3, "rev-vdW-DF2": 2.74, "RPBE": 1.28, "ωB97M-V": 3.3}, "agreement": "The 4 methods with dispersion agree on the sign, and span 0.56 eV, or 18% of r²SCAN+rVV10's value. RPBE, without dispersion, has the same sign as r²SCAN+rVV10."}], "states": {"about": "All of these are r²SCAN+rVV10's, unless a key names another method. An atom's number is its place in the cell, and a bonded neighbour is any atom within about 1.3 times the sum of the covalent radii. A slab's gap and edges are those of the whole thin slab at its k-points, surface states and underside included, so they aren't the material's own. Where a molecule has no bound empty level, its LUMO is a state of its box. The dipole is the whole cell's, and is positive where its positive end is on top. Numbers differ from state to state. Positions are those of the reacting atom, its ligands and their bonded neighbours, or of the atoms around a vacancy, with the vacuum along +z.", "each": [{"state": "the starting surface", "formula": "La₂₄Cl₇₂", "bonded_neighbours_Å": {"La22": "8 Cl at 2.87 to 3.00"}, "bonds_that_tie_it_to_the_surface_Å": {"La22": [2.87, 2.87, 2.89, 2.93, 2.95, 2.95, 3.0, 3.0]}, "bader_charges_e": {"La22": 2.14}, "gap_eV": {"r²SCAN+rVV10": 4.34, "HSE06-D3(BJ)": 5.71}, "band_edges_from_the_vacuum_eV": {"r²SCAN+rVV10": {"highest_filled": -8.01, "lowest_empty": -3.68}, "HSE06-D3(BJ)": {"highest_filled": -8.57, "lowest_empty": -2.87}}, "dipole_e_Å": -0.01, "positions_Å": "La22 11.19 1.09 16.20; Cl56 10.42 -1.09 14.37; Cl57 13.23 -1.09 16.48; Cl65 12.98 1.09 13.88; Cl75 10.42 3.28 14.37; Cl76 13.23 3.28 16.48; Cl77 8.31 1.09 15.90; Cl85 10.32 -1.09 17.85; Cl89 10.31 3.28 17.85"}, {"state": "the surface with 1 CF₃COO on its La atom and 1 Cl fewer", "formula": "La₂₄C₂O₂Cl₇₁F₃", "other_starts_relaxed_by_dft_lie_higher_by_eV": [0.09, 0.16, 0.16], "bonded_neighbours_Å": {"La22": "O96 2.37, Cl88 2.89, Cl77 2.91, Cl75 2.92, Cl76 2.93, Cl65 2.93, Cl56 2.97, Cl57 3.03"}, "bonds_that_tie_it_to_the_surface_Å": {"La22": [2.89, 2.91, 2.92, 2.93, 2.93, 2.97, 3.03]}, "ligands'_bonds_to_metal_atoms_Å": ["CF₃COO: O96–La22 2.37, O102–La14 2.37"], "rise_from_its_starting_place_Å": 0.01, "bader_charges_e": {"La22": 2.18, "O96": -1.27, "O102": -1.27, "sum over the ligands": -0.76}, "gap_eV": {"r²SCAN+rVV10": 4.35, "HSE06-D3(BJ)": 5.66}, "dipole_e_Å": -0.08}, {"state": "the surface with 2 CF₃COO on its La atom and 2 Cl fewer", "formula": "La₂₄C₄O₄Cl₇₀F₆", "other_starts_relaxed_by_dft_lie_higher_by_eV": [0.04, 0.05, 0.06], "bonded_neighbours_Å": {"La22": "O108 2.38, O95 2.52, Cl77 2.91, Cl65 2.93, Cl56 2.93, Cl75 2.95, Cl57 2.96, Cl76 2.98, F98 3.00"}, "bonds_that_tie_it_to_the_surface_Å": {"La22": [2.91, 2.93, 2.93, 2.95, 2.96, 2.98]}, "ligands'_bonds_to_metal_atoms_Å": ["CF₃COO: O95–La14 2.79, O95–La22 2.52, C96–La14 2.96, O101–La14 2.50", "CF₃COO: O102–La20 2.37, O108–La22 2.38"], "rise_from_its_starting_place_Å": 0.01, "bader_charges_e": {"La22": 2.21, "O95": -1.28, "O101": -1.22, "O102": -1.26, "O108": -1.27, "sum over the ligands": -1.54}, "gap_eV": {"r²SCAN+rVV10": 4.35, "HSE06-D3(BJ)": 5.72}, "band_edges_from_the_vacuum_eV": {"r²SCAN+rVV10": {"highest_filled": -8.06, "lowest_empty": -3.71}, "HSE06-D3(BJ)": {"highest_filled": -8.64, "lowest_empty": -2.92}}, "dipole_e_Å": -0.05, "positions_Å": "La14 11.18 -3.39 16.24; La20 11.20 5.65 16.21; La22 11.20 1.00 16.22; Cl56 10.42 -1.15 14.38; Cl57 13.24 -1.14 16.45; Cl65 12.95 1.10 13.86; Cl75 10.37 3.30 14.57; Cl76 13.07 3.29 16.56; Cl77 8.30 1.04 15.92; O95 10.46 -1.02 17.53; C96 11.06 -1.53 18.53; C97 11.48 -0.53 19.63; F98 12.14 0.50 19.02; F99 10.41 -0.02 20.24; F100 12.29 -1.06 20.53; O101 11.37 -2.72 18.63; O102 10.52 4.51 18.16; C103 10.21 3.38 18.60; C104 9.72 3.30 20.06; F105 9.32 4.48 20.51; F106 8.71 2.43 20.18; F107 10.74 2.87 20.83; O108 10.28 2.29 17.98"}, {"state": "CF₃COOH", "formula": "C₂HO₂F₃", "bonded_neighbours_Å": {"H1": "O2 0.97"}, "bader_charges_e": {"H1": 0.61, "O8": -1.18}}, {"state": "HCl", "formula": "HCl", "bonded_neighbours_Å": {"H1": "Cl2 1.28"}, "bader_charges_e": {"H1": 0.29, "Cl2": -0.29}}, {"state": "the surface without its La atom and 3 Cl", "formula": "La₂₃Cl₆₉", "other_starts_relaxed_by_dft_lie_higher_by_eV": [0.01, 0.19, 0.56], "bonded_neighbours_Å": {"Cl55": "La13 2.77, La14 2.88", "Cl73": "La21 2.77, La20 2.88", "Cl63": "La17 2.80, La16 2.80", "Cl85": "La20 2.76, La16 2.98", "Cl81": "La14 2.76, La17 2.98", "La14": "Cl81 2.76, Cl54 2.85, Cl55 2.88, Cl59 2.89, Cl82 2.90, Cl56 2.90, Cl76 2.94", "La20": "Cl85 2.76, Cl61 2.85, Cl73 2.88, Cl84 2.89, Cl68 2.89, Cl70 2.90, Cl69 2.93", "La16": "9 Cl at 2.80 to 3.09"}, "gap_eV": {"r²SCAN+rVV10": 4.16, "HSE06-D3(BJ)": 5.48}, "dipole_e_Å": 0.16, "positions_Å": "La14 18.58 9.74 15.98; La16 22.20 16.32 14.21; La20 18.58 18.67 15.98; Cl55 17.50 12.23 15.02; Cl63 20.38 14.20 14.05; Cl73 17.50 16.18 15.02; Cl81 20.50 11.62 16.61; Cl85 20.50 16.79 16.61"}, {"state": "LaCl(CF₃COO)₂", "formula": "LaC₄O₄ClF₆", "bonded_neighbours_Å": {"La1": "O9 2.44, O16 2.44, O10 2.45, O3 2.45, Cl2 2.58, C4 2.77, C11 2.77"}, "bader_charges_e": {"La1": 2.21, "Cl2": -0.69, "O3": -1.23, "O9": -1.23, "O10": -1.23, "O16": -1.23}, "homo_lumo_gap_eV": {"r²SCAN+rVV10": 5.05, "HSE06-D3(BJ)": 6.38}, "positions_Å": "La1 10.89 8.14 9.03; Cl2 12.94 7.77 7.51; O3 8.98 6.66 8.63; C4 8.36 7.58 8.04; C5 6.96 7.29 7.45; F6 6.07 8.15 7.95; F7 7.00 7.46 6.12; F8 6.56 6.06 7.71; O9 8.82 8.75 7.89; O10 11.11 9.95 10.68; C11 11.29 9.11 11.60; C12 11.55 9.62 13.04; F13 11.44 10.94 13.12; F14 12.79 9.27 13.41; F15 10.68 9.06 13.89; O16 11.27 7.86 11.43"}, {"state": "LaCl₃", "formula": "LaCl₃", "bonded_neighbours_Å": {"La1": "Cl3 2.58, Cl4 2.58, Cl2 2.58"}, "bader_charges_e": {"La1": 2.07, "Cl4": -0.69}}]}, "run_times": ["r²SCAN+rVV10 relaxation in our DFT code, with the learned potential PET-MAD choosing the steps, 17 runs (92 to 108 atoms): 38 to 307 s each on 16 vCPUs (AMD EPYC, Intel Xeon).", "r²SCAN+rVV10 single point in our DFT code, with a search for lower electronic states, 17 runs (92 to 108 atoms): 76 to 294 s each on 16 vCPUs (AMD EPYC, Intel Xeon).", "search for low forms with the learned potential PET-MAD and D3(BJ), 7 runs (92 to 108 atoms): 737 to 2,537 s each on 16 vCPUs (AMD EPYC, Intel Xeon).", "search for low forms with the learned potential PET-MAD and D3(BJ) (96 atoms): 1,406 s on 32 vCPUs (AMD EPYC).", "rev-vdW-DF2 single point in our DFT code, with a search for lower electronic states, 5 runs (92 to 108 atoms): 58 to 515 s each on 16 vCPUs (AMD EPYC, Intel Xeon).", "RPBE single point in our DFT code, with a search for lower electronic states, 5 runs (92 to 108 atoms): 40 to 181 s each on 16 vCPUs (AMD EPYC, Intel Xeon).", "HSE06-D3(BJ) single point in our DFT code, with a search for lower electronic states, 3 runs (92 to 96 atoms): 18 to 22 s each on one H200.", "ωB97M-V single point in our DFT code, with a search for lower electronic states, 3 runs (96 to 108 atoms): 46 to 55 s each on one H100.", "HSE06-D3(BJ) single point in our DFT code, with a search for lower electronic states, 2 runs (102 to 108 atoms): 20 s each on one H100.", "search for a molecule's low forms with the learned potential OrbMol-v2, 4 runs (2 to 16 atoms): 9 to 33 s each on 8 vCPUs (AMD EPYC, Intel Xeon).", "r²SCAN+rVV10 relaxation of a molecule in our DFT code, with the learned potential OrbMol-v2 choosing the steps, 4 runs (2 to 16 atoms): 13 to 88 s each on 16 vCPUs (AMD EPYC, Intel Xeon).", "r²SCAN+rVV10 single point of a molecule in our DFT code, with a search for lower electronic states, 3 runs (2 to 8 atoms): 37 to 38 s each on 8 vCPUs (AMD EPYC).", "rev-vdW-DF2 single point of a molecule in our DFT code, with a search for lower electronic states, 3 runs (2 to 8 atoms): 21 to 27 s each on 8 vCPUs (AMD EPYC).", "RPBE single point of a molecule in our DFT code, with a search for lower electronic states, 3 runs (2 to 8 atoms): 9 to 14 s each on 8 vCPUs (AMD EPYC).", "HSE06-D3(BJ) single point of a molecule in our DFT code, with a search for lower electronic states (8 atoms): 15 s on one H200.", "ωB97M-V single point of a molecule in our DFT code, with a search for lower electronic states (8 atoms): 19 s on one H200.", "HSE06-D3(BJ) single point of a molecule in our DFT code, with a search for lower electronic states, 2 runs (2 to 4 atoms): 17 to 31 s each on 8 vCPUs (AMD EPYC).", "ωB97M-V single point of a molecule in our DFT code, with a search for lower electronic states, 2 runs (2 to 4 atoms): 60 to 78 s each on 8 vCPUs (AMD EPYC).", "ωB97M-V single point in our DFT code, with a search for lower electronic states, 2 runs (92 atoms): 45 to 48 s each on one H200.", "r²SCAN+rVV10 single point of a molecule in our DFT code, with a search for lower electronic states (16 atoms): 82 s on 16 vCPUs (Intel Xeon).", "rev-vdW-DF2 single point of a molecule in our DFT code, with a search for lower electronic states (16 atoms): 84 s on 16 vCPUs (Intel Xeon).", "RPBE single point of a molecule in our DFT code, with a search for lower electronic states (16 atoms): 51 s on 16 vCPUs (Intel Xeon).", "HSE06-D3(BJ) single point of a molecule in our DFT code, with a search for lower electronic states (16 atoms): 17 s on one H100.", "ωB97M-V single point of a molecule in our DFT code, with a search for lower electronic states (16 atoms): 24 s on one H100.", "r²SCAN+rVV10 single point of the bulk crystal in our DFT code, with a search for lower electronic states (8 atoms): 7 s on 16 vCPUs (AMD EPYC).", "rev-vdW-DF2 single point of the bulk crystal in our DFT code, with a search for lower electronic states (8 atoms): 5 s on 16 vCPUs (AMD EPYC).", "RPBE single point of the bulk crystal in our DFT code, with a search for lower electronic states (8 atoms): 5 s on 16 vCPUs (AMD EPYC).", "HSE06-D3(BJ) single point of the bulk crystal in our DFT code, with a search for lower electronic states (8 atoms): 97 s on 16 vCPUs (AMD EPYC).", "ωB97M-V single point of the bulk crystal in our DFT code, with a search for lower electronic states (8 atoms): 18 s on one H200."]}